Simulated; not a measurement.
{"material": "amorphous SiO₂/largely crystalline HfO₂ with an oxide layer of 75% P and 25% Ga", "family": "dipole layers between amorphous silica and largely crystalline hafnia", "design": {"dopant": "P", "codopant": "Ga", "share": 25}, "added_cations_1e14_per_cm2": {"Ga": 1.81, "P": 5.44}, "method": "Learned potentials made this structure. NEP89 quenched the two films, and PET-MAD relaxed them, and then, with every mass set to 25 u, melted the middle of the stack at 5000 K, held it at 3200 K for 4.5 ps, cooled it to 1400 K in 9 ps and then to 100 K, and relaxed it. r²SCAN at 500 eV (PAW, Γ point, dipole correction) then relaxed it for up to 12 steps, towards 0.12 eV/Å. Atoms tagged 0 stayed where the potentials put them, and those tagged 2 moved as one body. The undoped stacks' and crystalline oxides' values were calculated beforehand in the DFT code, with the same PAW files. A threshold shift is the vacuum step of a blank, which is the same stack with a layer of HfO₂, less this stack's. In trials with P alone, no chain of bonds joined the silica to the hafnia in 3 of 16 cells. The shift of such a cell is that of two separate faces with the oxide between them, and not of a bonded gate stack.", "check_against_measurements": "This method missed its check: for six elements, differences between mean shifts were 0.32 V off, where 0.25 was allowed and predicting no change gives 0.44. That supports a large change's direction, and not its size. The other quantities are unchecked. No measured shift was compared for Ga. No measured shift was compared for P.", "limits": "There is no silicon channel, gate metal or fixed charge, and the layer was put at the interface by hand. The potentials have no explicit long-range electrostatics. PET-MAD's energies favour large dipoles more than r²SCAN's do, so it probably exaggerates differences between layers. The slab's free faces can set its gap. The melt's height is fixed by an assumed volume for each oxide, which the added thickness mostly repeats.", "note": "This is one small glass. Its step scatters from glass to glass by 0.6 to 1.2 V, depending on the layer, so only the mean of many is a prediction. A state's shares are as the DFT code divides it among the atoms, and another division would give other shares.", "zero_of_the_shifts": "The blank only adds HfO₂ to HfO₂, which should shift nothing, yet its vacuum step lies 0.26 ± 0.05 V from that of the stack with no layer, for an unknown cause. So the zero of these shifts is unsure by about that much, and those from the blank were mostly more negative than the measured ones.", "threshold_shift_of_all_cells_V": {"mean": -0.287, "standard_error": 0.1, "cells": 124, "mean_from_the_stack_with_no_layer": -0.021}, "r2SCAN": {"vacuum_step_hafnia_less_silica_eV": -1.846, "slab_gap_eV": 3.913, "highest_filled_state_shares": {"O": 0.93, "Si": 0.0, "Hf": 0.07, "Ga": 0.0, "P": 0.0}, "lowest_empty_state_shares": {"O": 0.4, "Si": 0.0, "Hf": 0.6, "Ga": 0.0, "P": 0.0}, "threshold_shift_V": 0.297, "largest_force_left_eV_per_angstrom": 0.083, "dopants": {"Ga": {"effective_coordination_number": 4.3, "oxygen_bond_angstrom": 1.892, "share_of_its_oxygens_on_Si": 0.11, "share_of_its_oxygens_on_Hf": 0.33}, "P": {"effective_coordination_number": 3.97, "oxygen_bond_angstrom": 1.537, "share_of_its_oxygens_on_Si": 0.08, "share_of_its_oxygens_on_Hf": 0.67}}, "Si_O_Si_bridges": 46, "oxygens_on_one_Si": 4, "O_O_bonds": 0}, "structure_from_the_learned_potentials": {"cell_angstrom": [10.5, 10.5, 30.0], "elements": "O O Si O O O O O O O Si O O O Si Si O O Si Si O O Si Si O O Si O Si Si O Si Si Si Si Si O Si Si O Si O Si O O O O O Si O O O O O O Si O O O O O O O Si O O Si O O O O O Hf O O Hf O O O O O Hf Hf Hf O Hf O O O O Hf O O O Hf O O Hf Hf O O O O O O O Hf O O O Hf Hf Hf O O O O O O O O Hf O O O Hf Hf Hf O Hf O Hf O O Hf O O O O Hf Hf Hf O O O Ga O O O O O P P Ga P O P P O O O O O O O P O O O O", "tags": "01011101001011010000100101111100011100000000010100001111011111011111100021121221221111222221221111221121121221112112212122112112122221121122122111111111111111111111111111", "positions_angstrom": [[8.918, 8.432, 8.355], [2.997, 10.116, 12.227], [9.775, 1.052, 7.121], [7.781, 10.282, 10.153], [9.664, 8.528, 10.743], [5.355, 0.805, 11.023], [4.837, 8.443, 7.953], [9.91, 6.669, 12.647], [6.283, 1.078, 8.569], [0.777, 1.049, 6.534], [6.62, 7.957, 11.891], [5.702, 6.305, 5.525], [0.747, 0.37, 11.096], [5.036, 6.428, 9.896], [7.134, 6.383, 6.397], [1.373, 10.316, 12.482], [3.78, 4.45, 5.27], [2.109, 9.531, 5.409], [1.842, 8.138, 6.25], [5.511, 2.351, 7.923], [7.969, 8.377, 12.757], [2.535, 3.349, 7.223], [4.111, 5.93, 5.92], [8.744, 3.409, 10.419], [6.579, 3.515, 7.7], [0.326, 9.094, 12.918], [0.444, 1.434, 9.938], [2.915, 6.695, 11.164], [9.591, 8.2, 12.32], [8.375, 8.797, 9.818], [4.159, 5.885, 7.544], [8.142, 3.76, 7.423], [2.794, 3.078, 8.793], [0.677, 4.908, 15.257], [2.453, 5.103, 11.081], [10.129, 5.093, 12.487], [8.94, 2.442, 6.822], [2.239, 0.499, 6.107], [9.228, 8.556, 6.764], [8.087, 7.658, 5.995], [5.133, 6.892, 8.388], [8.111, 5.044, 6.397], [3.501, 2.99, 5.959], [4.367, 2.756, 8.992], [4.866, 2.257, 6.449], [10.155, 2.648, 10.616], [2.849, 6.98, 5.602], [3.933, 4.656, 11.738], [3.508, 9.333, 8.282], [3.264, 0.193, 7.388], [6.653, 6.576, 7.939], [2.259, 8.384, 7.819], [7.191, 7.826, 10.364], [1.067, 4.807, 11.805], [2.126, 4.26, 15.469], [4.316, 10.048, 11.271], [0.204, 7.961, 6.307], [2.37, 4.411, 9.618], [7.484, 2.38, 10.597], [5.791, 6.594, 12.309], [5.36, 8.988, 11.917], [1.343, 0.747, 13.805], [8.663, 4.085, 8.933], [6.721, 1.008, 10.143], [3.642, 9.686, 9.834], [8.875, 4.508, 11.619], [4.503, 6.174, 11.394], [1.87, 1.871, 9.328], [10.268, 4.475, 13.986], [9.102, 10.183, 6.512], [2.8, 1.732, 5.176], [9.939, 0.973, 8.741], [10.253, 8.017, 24.397], [5.158, 0.082, 21.208], [8.36, 2.673, 20.569], [6.753, 2.769, 24.399], [1.408, 2.819, 21.101], [1.506, 4.062, 24.771], [3.253, 1.294, 23.01], [4.475, 8.004, 20.518], [10.251, 9.268, 22.813], [3.253, 2.768, 24.397], [6.891, 1.138, 20.339], [10.096, 9.46, 20.643], [1.295, 5.39, 21.115], [1.434, 0.07, 15.642], [8.503, 1.623, 24.824], [3.253, 6.545, 23.012], [6.754, 6.544, 23.011], [8.501, 9.312, 24.771], [8.503, 5.432, 23.299], [7.873, 9.831, 17.029], [10.254, 6.546, 23.008], [1.502, 1.621, 24.822], [2.632, 2.401, 17.891], [6.552, 6.5, 19.961], [3.21, 1.499, 19.6], [10.224, 3.71, 20.687], [3.253, 8.018, 24.398], [5.002, 1.622, 24.823], [2.12, 8.705, 15.203], [9.753, 10.175, 18.768], [10.252, 1.295, 23.011], [1.49, 10.242, 21.007], [5.572, 8.333, 16.531], [5.004, 6.872, 24.823], [4.2, 6.186, 19.588], [6.752, 9.267, 22.815], [10.252, 4.019, 22.817], [8.435, 0.034, 21.236], [6.552, 8.418, 20.804], [5.83, 10.176, 17.435], [6.754, 8.017, 24.398], [2.25, 6.632, 19.143], [0.622, 7.741, 20.517], [4.999, 4.062, 24.772], [8.499, 4.064, 24.773], [7.598, 4.481, 18.746], [6.753, 1.295, 23.011], [6.588, 1.518, 18.395], [8.505, 6.871, 24.824], [5.003, 0.181, 23.298], [8.52, 7.98, 20.353], [8.628, 5.186, 21.208], [3.253, 4.018, 22.813], [3.431, 3.125, 20.862], [6.855, 4.342, 20.68], [1.502, 0.182, 23.296], [5.593, 2.68, 20.698], [5.003, 5.432, 23.299], [5.002, 9.312, 24.772], [8.501, 0.183, 23.298], [6.752, 4.017, 22.815], [0.771, 6.562, 15.274], [3.467, 9.941, 20.295], [1.501, 9.312, 24.769], [10.323, 5.676, 19.249], [2.768, 0.735, 16.889], [3.253, 9.266, 22.814], [10.253, 2.768, 24.399], [8.356, 6.522, 18.857], [1.502, 5.432, 23.299], [1.502, 6.872, 24.823], [0.821, 2.119, 16.455], [9.42, 7.939, 17.783], [7.347, 3.028, 17.667], [6.659, 9.704, 19.356], [2.994, 6.639, 16.437], [4.33, 3.062, 17.107], [10.239, 9.839, 16.357], [3.285, 4.179, 19.255], [2.252, 7.183, 15.245], [5.196, 2.654, 15.863], [3.79, 5.127, 15.123], [1.007, 6.397, 19.973], [4.542, 3.36, 14.678], [10.335, 2.992, 17.217], [5.832, 6.823, 16.675], [0.517, 3.125, 18.612], [7.298, 6.64, 17.104], [6.582, 3.308, 16.068], [10.237, 4.404, 16.559], [5.008, 6.24, 17.855], [4.875, 5.068, 21.174], [4.19, 9.796, 18.51], [9.268, 9.438, 17.478], [5.468, 5.994, 15.45], [5.356, 1.117, 15.897], [2.969, 6.539, 14.025], [8.992, 2.334, 17.29]]}, "structure_after_r2SCAN": {"cell_angstrom": [10.5, 10.5, 30.0], "elements": "O O Si O O O O O O O Si O O O Si Si O O Si Si O O Si Si O O Si O Si Si O Si Si Si Si Si O Si Si O Si O Si O O O O O Si O O O O O O Si O O O O O O O Si O O Si O O O O O Hf O O Hf O O O O O Hf Hf Hf O Hf O O O O Hf O O O Hf O O Hf Hf O O O O O O O Hf O O O Hf Hf Hf O O O O O O O O Hf O O O Hf Hf Hf O Hf O Hf O O Hf O O O O Hf Hf Hf O O O Ga O O O O O P P Ga P O P P O O O O O O O P O O O O", "tags": "01011101001011010000100101111100011100000000010100001111011111011111100021121221221111222221221111221121121221112112212122112112122221121122122111111111111111111111111111", "positions_angstrom": [[8.918, 8.432, 8.355], [2.961, 10.137, 12.239], [9.775, 1.052, 7.121], [7.794, 10.276, 10.157], [9.626, 8.425, 10.735], [5.356, 0.777, 11.022], [4.837, 8.443, 7.953], [9.941, 6.624, 12.697], [6.283, 1.078, 8.569], [0.777, 1.049, 6.534], [6.581, 7.94, 11.886], [5.702, 6.305, 5.525], [0.716, 0.34, 11.071], [4.996, 6.425, 9.892], [7.134, 6.383, 6.397], [1.324, 10.295, 12.464], [3.78, 4.45, 5.27], [2.109, 9.531, 5.409], [1.842, 8.138, 6.25], [5.511, 2.351, 7.923], [7.948, 8.308, 12.748], [2.535, 3.349, 7.223], [4.111, 5.93, 5.92], [8.748, 3.401, 10.414], [6.579, 3.515, 7.7], [0.278, 9.065, 12.888], [0.446, 1.432, 9.929], [2.913, 6.632, 11.267], [9.565, 8.132, 12.315], [8.353, 8.777, 9.814], [4.159, 5.885, 7.544], [8.142, 3.76, 7.423], [2.794, 3.078, 8.793], [0.208, 4.804, 15.476], [2.45, 5.041, 11.12], [10.132, 5.044, 12.516], [8.94, 2.442, 6.822], [2.239, 0.499, 6.107], [9.228, 8.556, 6.764], [8.087, 7.658, 5.995], [5.133, 6.892, 8.388], [8.111, 5.044, 6.397], [3.501, 2.99, 5.959], [4.367, 2.756, 8.992], [4.866, 2.257, 6.449], [10.16, 2.646, 10.613], [2.849, 6.98, 5.602], [3.955, 4.577, 11.701], [3.508, 9.333, 8.282], [3.264, 0.193, 7.388], [6.653, 6.576, 7.939], [2.259, 8.384, 7.819], [7.132, 7.842, 10.35], [1.08, 4.722, 11.873], [1.622, 4.159, 16.001], [4.292, 10.041, 11.284], [0.204, 7.961, 6.307], [2.346, 4.399, 9.633], [7.49, 2.368, 10.598], [5.77, 6.567, 12.304], [5.319, 8.969, 11.947], [1.183, 0.716, 13.793], [8.663, 4.085, 8.933], [6.724, 0.996, 10.143], [3.627, 9.667, 9.844], [8.882, 4.502, 11.614], [4.505, 6.105, 11.387], [1.879, 1.862, 9.332], [10.182, 4.388, 14.01], [9.102, 10.183, 6.512], [2.8, 1.732, 5.176], [9.939, 0.973, 8.741], [9.561, 7.994, 24.348], [4.471, 0.066, 21.149], [7.664, 2.658, 20.554], [6.06, 2.746, 24.35], [0.717, 2.804, 21.074], [0.813, 4.04, 24.722], [2.56, 1.271, 22.96], [3.816, 8.011, 20.407], [9.559, 9.246, 22.764], [2.56, 2.745, 24.348], [6.205, 1.13, 20.305], [9.421, 9.443, 20.598], [0.653, 5.368, 21.083], [0.926, 0.032, 15.61], [7.811, 1.6, 24.774], [2.56, 6.522, 22.962], [6.062, 6.521, 22.962], [7.809, 9.289, 24.722], [7.811, 5.409, 23.249], [7.298, 9.799, 16.987], [9.561, 6.524, 22.958], [0.809, 1.598, 24.772], [2.035, 2.511, 17.727], [5.903, 6.484, 19.932], [2.515, 1.532, 19.508], [9.544, 3.675, 20.634], [2.561, 7.995, 24.349], [4.31, 1.599, 24.774], [1.574, 8.608, 15.314], [9.149, 10.192, 18.729], [9.56, 1.272, 22.962], [0.811, 10.223, 20.949], [5.0, 8.233, 16.619], [4.311, 6.849, 24.774], [3.559, 6.189, 19.491], [6.06, 9.244, 22.766], [9.56, 3.996, 22.768], [7.747, 0.01, 21.192], [5.871, 8.402, 20.764], [5.237, 10.136, 17.396], [6.062, 7.994, 24.349], [1.595, 6.657, 19.135], [-0.08, 7.701, 20.511], [4.306, 4.04, 24.723], [7.807, 4.041, 24.724], [6.982, 4.442, 18.721], [6.061, 1.272, 22.962], [5.942, 1.491, 18.364], [7.813, 6.848, 24.774], [4.31, 0.159, 23.249], [7.845, 7.975, 20.337], [7.951, 5.184, 21.148], [2.56, 3.995, 22.764], [2.721, 3.132, 20.773], [6.167, 4.333, 20.626], [0.809, 0.159, 23.247], [4.9, 2.68, 20.639], [4.31, 5.409, 23.25], [4.31, 9.289, 24.722], [7.809, 0.16, 23.249], [6.06, 3.994, 22.766], [0.241, 6.451, 15.612], [2.794, 9.981, 20.185], [0.808, 9.29, 24.72], [9.701, 5.631, 19.209], [2.253, 0.813, 16.757], [2.561, 9.244, 22.765], [9.561, 2.745, 24.35], [7.753, 6.504, 18.871], [0.81, 5.41, 23.25], [0.809, 6.849, 24.774], [0.142, 1.98, 16.434], [8.834, 7.934, 17.823], [6.709, 3.003, 17.637], [6.007, 9.678, 19.311], [2.537, 6.649, 16.604], [3.881, 3.004, 17.14], [9.701, 9.777, 16.337], [2.588, 4.189, 19.158], [1.698, 7.097, 15.443], [4.659, 2.599, 15.838], [3.267, 5.051, 15.306], [0.356, 6.381, 19.952], [3.909, 3.322, 14.709], [9.654, 2.836, 17.211], [5.31, 6.73, 16.685], [-0.171, 3.038, 18.589], [6.787, 6.579, 17.063], [6.046, 3.261, 15.978], [9.543, 4.237, 16.52], [4.541, 6.02, 17.836], [4.168, 5.079, 21.098], [3.545, 9.818, 18.419], [8.696, 9.422, 17.445], [4.927, 5.96, 15.423], [4.824, 1.071, 15.821], [2.298, 6.324, 14.223], [8.313, 2.192, 17.288]]}, "run_times": ["melt and quench of 2 cells with the learned potential PET-MAD, 64 runs (170 atoms): 2,056 to 5,456 s each on 4 vCPUs (AMD EPYC, Intel Xeon).", "r²SCAN relaxation, 127 runs (170 atoms): 117 to 1,226 s each on 16 vCPUs (AMD EPYC, Intel Xeon).", "HSE06 single point, 4 runs (170 atoms): 515 to 1,251 s each on 16 vCPUs (AMD EPYC, Intel Xeon)."]}